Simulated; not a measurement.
{"material": "amorphous SiO₂/largely crystalline HfO₂ with an oxide layer of 50% Rb and 50% Sr, at 10.9×10¹⁴ cations/cm²", "family": "thinner and thicker dipole layers between amorphous silica and largely crystalline hafnia", "design": {"dopant": "Rb", "codopant": "Sr", "share": 50, "cations": 12}, "added_cations_1e14_per_cm2": {"Rb": 5.44, "Sr": 5.44}, "method": "Learned potentials made this structure. NEP89 quenched the two films, and PET-MAD relaxed them, and then, with every mass set to 25 u, melted the middle of the stack at 5000 K, held it at 3200 K for 4.5 ps, cooled it to 1400 K in 9 ps and then to 100 K, and relaxed it. r²SCAN at 500 eV (PAW, Γ point, dipole correction) then relaxed it for up to 12 steps, towards 0.12 eV/Å. Atoms tagged 0 stayed where the potentials put them, and those tagged 2 moved as one body. The undoped stacks' and crystalline oxides' values were calculated beforehand in the DFT code, with the same PAW files. A threshold shift is the vacuum step of a blank, which is the same stack with a layer of HfO₂, less this stack's. The blank's layer has as many cations as this one. What HSE06 adds to the blank is taken from a blank with eight. No cell was tested for whether bonds still join the silica to the hafnia.", "check_against_measurements": "At this dose the method failed its check. With La, Al and Y, mean shifts from the blank were 0.37 V off, where predicting no shift gives 0.29, though the three came out in the measured order. From the stack with no layer, which wasn't the check's zero, they were 0.20 V off. The measured values were interpolated or scaled from other doses, and the other elements and quantities are unchecked at this one. No measured shift was compared for Rb. Measured with Sr alone, in other stacks: the most negative of five caps of unknown dose (Kirsch et al., Applied Physics Letters, 2008), whose shifts were 0.25 to 0.6 V in size (Sivasubramani et al., VLSI Symposium 2007).", "limits": "There is no silicon channel, gate metal or fixed charge, and the layer was put at the interface by hand. The potentials have no explicit long-range electrostatics. PET-MAD's energies favour large dipoles more than r²SCAN's do, so it probably exaggerates differences between layers. The slab's free faces can set its gap. The melt's height is fixed by an assumed volume for each oxide, which the added thickness mostly repeats.", "note": "This is one small glass. Its step scatters from glass to glass by 0.6 to 1.2 V, depending on the layer, so only the mean of many is a prediction. A state's shares are as the DFT code divides it among the atoms, and another division would give other shares.", "zero_of_the_shifts": "The blank only adds HfO₂ to HfO₂, which should shift nothing, yet its vacuum step lies 0.41 ± 0.05 V from that of the stack with no layer, for an unknown cause. So the zero of these shifts is unsure by about that much, and those from the blank were mostly more negative than the measured ones.", "threshold_shift_of_all_cells_V": {"mean": -2.36, "standard_error": 0.113, "cells": 120, "mean_from_the_stack_with_no_layer": -1.944}, "r2SCAN": {"vacuum_step_hafnia_less_silica_eV": 1.62, "slab_gap_eV": 2.237, "highest_filled_state_shares": {"O": 0.93, "Si": 0.0, "Hf": 0.02, "Rb": 0.02, "Sr": 0.02}, "lowest_empty_state_shares": {"O": 0.67, "Si": 0.22, "Hf": 0.0, "Rb": 0.01, "Sr": 0.09}, "threshold_shift_V": -3.058, "largest_force_left_eV_per_angstrom": 0.418, "dopants": {"Rb": {"effective_coordination_number": 5.21, "oxygen_bond_angstrom": 2.889, "share_of_its_oxygens_on_Si": 0.52, "share_of_its_oxygens_on_Hf": 0.57}, "Sr": {"effective_coordination_number": 5.29, "oxygen_bond_angstrom": 2.525, "share_of_its_oxygens_on_Si": 0.64, "share_of_its_oxygens_on_Hf": 0.36}}, "Si_O_Si_bridges": 43, "oxygens_on_one_Si": 11, "O_O_bonds": 0}, "structure_from_the_learned_potentials": {"cell_angstrom": [10.5, 10.5, 31.0], "elements": "O Si Si O O Si Si O O Si O O O O O O Si Si O O O O O Si O O O O O Si O O Si Si Si O O O O O Si O Si O O Si O Si O O O O O O Si Si Si O Si O Si O O O O O Si Si Si O O O O O Hf O O O O O Hf O Hf O Hf O O O O Hf O O O O O Hf O Hf Hf O Hf O O Hf Hf O O O O Hf O O Hf O O Hf Hf O Hf Hf O Hf Hf O O O Hf O O O O Hf O Hf O O Hf Hf O O O O O O O Rb O Rb Rb Sr Rb O Sr Sr O O O O Rb Sr O Sr O Sr Rb", "tags": "100010010110110111110011000011111010011100101100100110011100101100100111222212212121221211222221122221211212112212211212111111212112211222111111111111111111111111111", "positions_angstrom": [[1.533, 5.939, 10.273], [0.858, 0.258, 6.734], [0.683, 7.931, 6.386], [0.767, 7.976, 8.016], [9.124, 3.522, 13.58], [5.648, 7.048, 6.64], [1.409, 3.101, 6.799], [8.867, 5.563, 18.606], [6.904, 7.275, 5.588], [5.23, 1.272, 10.884], [0.269, 8.776, 12.708], [8.52, 2.298, 8.261], [3.514, 5.796, 15.517], [4.96, 2.631, 11.846], [2.857, 6.079, 8.106], [2.51, 1.769, 12.695], [8.982, 6.645, 17.373], [4.505, 5.142, 14.469], [9.698, 7.379, 10.885], [4.026, 6.695, 10.462], [10.346, 3.455, 6.541], [1.143, 9.414, 5.852], [1.14, 6.123, 12.923], [9.701, 8.867, 11.499], [4.306, 6.373, 5.985], [8.108, 4.556, 7.04], [7.948, 8.412, 7.673], [8.141, 2.042, 5.788], [8.213, 9.432, 11.825], [7.679, 2.592, 9.622], [8.424, 5.274, 11.803], [5.86, 0.08, 11.774], [4.248, 7.203, 12.051], [8.178, 8.204, 6.052], [6.591, 9.044, 11.286], [1.36, 10.481, 8.257], [1.685, 6.778, 5.858], [2.799, 4.169, 11.635], [6.389, 9.371, 9.668], [9.835, 5.954, 16.182], [8.206, 0.493, 6.342], [6.148, 6.028, 7.789], [9.194, 3.826, 12.044], [6.993, 0.261, 7.437], [2.859, 7.956, 12.479], [1.477, 7.76, 13.36], [1.627, 2.932, 8.386], [8.802, 3.104, 6.865], [10.406, 9.758, 10.255], [5.395, 8.51, 7.37], [6.852, 3.969, 9.291], [8.643, 2.753, 10.914], [2.231, 8.458, 9.776], [9.749, 0.4, 6.856], [2.838, 5.842, 6.512], [3.533, 2.975, 12.617], [8.364, 6.493, 10.714], [7.084, 7.373, 10.966], [6.639, 9.308, 8.105], [1.596, 1.596, 6.166], [1.432, 5.119, 11.657], [2.412, 4.269, 6.226], [5.37, 8.343, 12.22], [6.462, 1.615, 9.856], [9.667, 7.594, 5.863], [8.064, 9.692, 5.347], [2.653, 6.885, 9.583], [0.899, 9.18, 9.107], [7.376, 5.182, 8.357], [8.487, 5.945, 9.202], [0.264, 3.996, 11.535], [3.878, 1.298, 10.009], [4.599, 6.572, 23.842], [4.269, 8.321, 25.652], [3.12, 10.072, 25.227], [7.078, 4.822, 25.606], [9.043, 2.884, 19.801], [9.522, 8.324, 25.65], [7.12, 10.075, 23.647], [1.143, 3.661, 19.699], [0.456, 1.322, 24.12], [0.852, 9.93, 19.764], [5.713, 4.821, 24.128], [0.63, 8.387, 21.939], [3.123, 3.071, 25.224], [1.825, 4.827, 25.603], [4.733, 1.335, 18.086], [7.126, 6.566, 23.645], [6.183, 3.073, 20.05], [7.498, 10.091, 21.531], [4.596, 3.072, 23.834], [4.595, 10.074, 23.842], [9.848, 6.575, 23.837], [1.824, 1.322, 25.593], [9.521, 4.827, 25.653], [1.956, 9.994, 21.484], [3.142, 8.294, 21.733], [8.376, 6.572, 25.23], [5.711, 1.324, 24.131], [9.519, 1.318, 25.648], [8.375, 3.073, 25.235], [5.968, 8.274, 21.997], [1.871, 3.076, 23.64], [1.946, 3.216, 21.505], [4.674, 4.77, 20.31], [7.126, 3.072, 23.648], [3.46, 6.59, 19.966], [9.847, 3.076, 23.844], [1.153, 1.352, 21.922], [9.825, 1.189, 18.911], [9.841, 10.072, 23.832], [7.08, 8.322, 25.598], [9.967, 4.73, 20.08], [1.871, 10.069, 23.639], [1.875, 6.571, 23.64], [7.527, 2.942, 21.518], [7.182, 6.503, 21.575], [4.265, 1.326, 25.652], [4.669, 8.321, 20.249], [3.123, 6.571, 25.228], [3.175, 4.858, 21.75], [5.009, 1.281, 20.004], [2.062, 6.576, 21.47], [5.958, 4.82, 22.045], [0.611, 4.802, 21.984], [6.172, 10.018, 20.027], [0.462, 4.826, 24.125], [6.0, 6.492, 19.972], [1.828, 8.324, 25.597], [8.532, 1.262, 21.823], [3.588, 10.314, 20.354], [8.374, 10.071, 25.229], [7.077, 1.326, 25.607], [10.034, 8.422, 20.057], [8.459, 4.88, 21.444], [4.268, 4.818, 25.647], [0.46, 8.325, 24.122], [5.709, 8.323, 24.128], [8.554, 0.906, 17.493], [3.58, 2.693, 20.446], [5.997, 1.282, 21.991], [8.466, 8.067, 21.308], [0.565, 6.582, 20.016], [8.789, 10.064, 19.828], [4.799, 8.468, 18.275], [1.046, 4.138, 15.056], [4.414, 4.514, 18.398], [6.971, 3.191, 17.438], [10.103, 0.456, 15.28], [2.801, 2.842, 18.048], [3.967, 10.159, 13.986], [9.605, 8.009, 18.078], [7.194, 9.462, 17.921], [5.292, 6.362, 17.269], [0.796, 1.509, 17.642], [5.988, 5.005, 15.056], [3.858, 3.654, 14.041], [4.572, 5.946, 12.992], [2.658, 9.952, 17.58], [8.117, 5.71, 14.506], [1.636, 8.23, 14.836], [1.452, 1.623, 10.419], [7.552, 7.109, 16.729], [3.979, 3.692, 9.285], [1.809, 6.758, 17.374]]}, "structure_after_r2SCAN": {"cell_angstrom": [10.5, 10.5, 31.0], "elements": "O Si Si O O Si Si O O Si O O O O O O Si Si O O O O O Si O O O O O Si O O Si Si Si O O O O O Si O Si O O Si O Si O O O O O O Si Si Si O Si O Si O O O O O Si Si Si O O O O O Hf O O O O O Hf O Hf O Hf O O O O Hf O O O O O Hf O Hf Hf O Hf O O Hf Hf O O O O Hf O O Hf O O Hf Hf O Hf Hf O Hf Hf O O O Hf O O O O Hf O Hf O O Hf Hf O O O O O O O Rb O Rb Rb Sr Rb O Sr Sr O O O O Rb Sr O Sr O Sr Rb", "tags": "100010010110110111110011000011111010011100101100100110011100101100100111222212212121221211222221122221211212112212211212111111212112211222111111111111111111111111111", "positions_angstrom": [[1.575, 5.862, 10.278], [0.858, 0.258, 6.734], [0.683, 7.931, 6.386], [0.767, 7.976, 8.016], [8.886, 3.452, 13.467], [5.648, 7.048, 6.64], [1.409, 3.101, 6.799], [8.818, 5.243, 18.217], [6.904, 7.275, 5.588], [5.194, 1.24, 10.97], [0.339, 8.669, 12.672], [8.52, 2.298, 8.261], [3.766, 6.15, 15.226], [4.904, 2.511, 12.023], [2.857, 6.079, 8.106], [2.431, 1.653, 12.733], [8.955, 6.403, 17.06], [4.513, 5.09, 14.328], [9.735, 7.348, 10.835], [4.066, 6.684, 10.395], [10.346, 3.455, 6.541], [1.143, 9.414, 5.852], [1.173, 6.034, 12.905], [9.744, 8.813, 11.503], [4.306, 6.373, 5.985], [8.108, 4.556, 7.04], [7.948, 8.412, 7.673], [8.141, 2.042, 5.788], [8.244, 9.354, 11.841], [7.643, 2.568, 9.609], [8.4, 5.234, 11.662], [5.872, 0.008, 11.769], [4.324, 7.1, 12.009], [8.178, 8.204, 6.052], [6.617, 9.003, 11.275], [1.36, 10.481, 8.257], [1.685, 6.778, 5.858], [2.739, 4.007, 11.581], [6.411, 9.398, 9.661], [9.743, 5.757, 15.802], [8.206, 0.493, 6.342], [6.148, 6.028, 7.789], [9.133, 3.785, 11.976], [6.993, 0.261, 7.437], [2.934, 7.819, 12.476], [1.541, 7.628, 13.349], [1.627, 2.932, 8.386], [8.802, 3.104, 6.865], [10.408, 9.747, 10.26], [5.395, 8.51, 7.37], [6.852, 3.969, 9.291], [8.658, 2.689, 10.846], [2.208, 8.427, 9.788], [9.749, 0.4, 6.856], [2.838, 5.842, 6.512], [3.425, 2.883, 12.69], [8.396, 6.486, 10.632], [7.116, 7.376, 10.832], [6.639, 9.308, 8.105], [1.596, 1.596, 6.166], [1.426, 5.028, 11.663], [2.412, 4.269, 6.226], [5.444, 8.241, 12.223], [6.388, 1.653, 9.896], [9.667, 7.594, 5.863], [8.064, 9.692, 5.347], [2.652, 6.858, 9.596], [0.899, 9.18, 9.107], [7.376, 5.182, 8.357], [8.531, 5.949, 9.121], [0.218, 3.952, 11.528], [3.841, 1.289, 10.09], [4.487, 6.174, 23.554], [4.157, 7.923, 25.365], [3.008, 9.674, 24.939], [6.965, 4.424, 25.319], [8.894, 2.555, 19.477], [9.41, 7.926, 25.362], [7.008, 9.677, 23.359], [1.0, 3.251, 19.382], [0.344, 0.924, 23.832], [0.734, 9.565, 19.518], [5.601, 4.423, 23.84], [0.509, 7.995, 21.644], [3.011, 2.673, 24.936], [1.713, 4.429, 25.315], [4.691, 0.877, 17.816], [7.014, 6.168, 23.357], [6.039, 2.7, 19.752], [7.405, 9.712, 21.262], [4.484, 2.674, 23.546], [4.483, 9.676, 23.554], [9.735, 6.177, 23.549], [1.712, 0.924, 25.305], [9.409, 4.429, 25.365], [1.835, 9.609, 21.227], [3.017, 7.904, 21.48], [8.264, 6.174, 24.942], [5.599, 0.926, 23.844], [9.407, 0.92, 25.36], [8.262, 2.675, 24.947], [5.846, 7.866, 21.712], [1.759, 2.678, 23.353], [1.802, 2.821, 21.216], [4.531, 4.376, 20.022], [7.014, 2.674, 23.361], [3.34, 6.219, 19.701], [9.735, 2.678, 23.557], [1.023, 0.962, 21.632], [9.674, 0.83, 18.682], [9.728, 9.674, 23.544], [6.968, 7.923, 25.311], [9.851, 4.373, 19.778], [1.759, 9.671, 23.352], [1.763, 6.173, 23.352], [7.391, 2.589, 21.224], [7.059, 6.118, 21.295], [4.153, 0.928, 25.365], [4.539, 7.955, 20.032], [3.011, 6.173, 24.94], [3.044, 4.456, 21.448], [4.903, 0.892, 19.763], [1.935, 6.186, 21.195], [5.838, 4.415, 21.743], [0.481, 4.402, 21.672], [6.049, 9.632, 19.8], [0.35, 4.428, 23.838], [5.883, 6.07, 19.684], [1.716, 7.926, 25.309], [8.421, 0.898, 21.464], [3.478, 9.931, 20.114], [8.262, 9.673, 24.941], [6.965, 0.928, 25.32], [9.936, 8.051, 19.782], [8.336, 4.522, 21.111], [4.155, 4.42, 25.36], [0.348, 7.927, 23.834], [5.597, 7.925, 23.84], [8.407, 0.632, 17.246], [3.44, 2.281, 20.154], [5.893, 0.91, 21.695], [8.342, 7.676, 20.993], [0.449, 6.201, 19.726], [8.659, 9.669, 19.503], [4.708, 8.113, 18.059], [0.019, 3.083, 15.548], [4.206, 4.15, 18.089], [6.773, 2.823, 17.129], [9.951, -0.859, 15.5], [2.709, 2.357, 17.8], [3.972, 9.994, 14.11], [9.681, 7.711, 17.745], [6.94, 9.252, 17.66], [5.338, 6.038, 17.159], [0.656, 1.066, 17.387], [5.934, 4.67, 14.901], [3.592, 3.703, 14.059], [4.705, 5.736, 12.764], [2.511, 9.448, 17.38], [7.917, 5.657, 14.288], [1.652, 8.134, 14.811], [1.387, 1.636, 10.501], [7.526, 6.961, 16.459], [3.95, 3.651, 9.342], [1.822, 6.166, 17.127]]}, "run_times": ["melt and quench of 2 cells with the learned potential PET-MAD, 64 runs (165 atoms): 2,137 to 5,387 s each on 4 vCPUs (AMD EPYC, Intel Xeon).", "r²SCAN relaxation, 121 runs (165 atoms): 129 to 1,321 s each on 16 vCPUs (AMD EPYC, Intel Xeon).", "HSE06 single point, 4 runs (165 atoms): 450 to 978 s each on 16 vCPUs (AMD EPYC, Intel Xeon)."]}